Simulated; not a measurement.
{"formula": "BaY2Te4", "space_group": "Pnma", "property": "refractive index and optical absorption", "method": {"name": "r²SCAN+rVV10 by independent particles, moved to HSE06's gap, without excitons, local fields, phonons or spin–orbit coupling", "program": "dft", "known_error": "In our tests on 54 crystals with direct gaps over 1.2 eV, it missed the refractive index measured below the gap by 3% on average, while Abbe numbers were about a quarter too high, and absorption near the edge was often only half the measured."}, "notes": ["If p, d or f levels of Te form a band edge, spin–orbit coupling mixes them, which can brighten a weak or forbidden transition, though not one that parity forbids, and can shrink the spread between polarisations.", "The onsets share the error of HSE06's gap. In our tests on 150 semiconductors to which it gave 1 to 4 eV, HSE06 missed the measured gap by 0.3 eV on average, and was up to about 1 eV too narrow in ionic ones.", "The remaining notes are on the crystal's structure and ground state.", "Without spin–orbit coupling, a narrow gap in r²SCAN+rVV10 of a compound of Sb, Te, Hg or Tl can be too wide as well as too narrow.", "With spin–orbit coupling a gap in r²SCAN+rVV10 is usually too narrow, so it needn't be nearer the real one than the gap without."], "caution": "Some of these results are doubtful; see the notes after them.", "structure": {"cell": {"a": 13.708, "b": 4.458, "c": 16.193}, "sites": [["Ba", "4c", 0.2385, 0.25, 0.1695], ["Y", "4c", 0.059, 0.25, 0.3906], ["Y", "4c", 0.0815, 0.25, 0.9036], ["Te", "4c", 0.0914, 0.25, 0.5765], ["Te", "4c", 0.2956, 0.25, 0.8387], ["Te", "4c", 0.3723, 0.25, 0.5292], ["Te", "4c", 0.4726, 0.25, 0.284]], "relaxed_in": "r²SCAN+rVV10", "starting_structure": "a measured one from the Crystallography Open Database"}, "values": {"refractive_index_at_long_wavelengths": 2.73, "electronic_permittivity": 7.46, "refractive_index_at_589_nm": 3.15, "refractive_index_at_589_nm_by_polarisation": {"along a": 3.08, "along b": 3.21, "along c": 3.16}, "birefringence_at_long_wavelengths": 0.054, "birefringence_at_589_nm": 0.138, "abbe_number": null, "onset_of_direct_absorption_at_1_per_μm_eV": 2.15, "onset_above_band_gap_eV": 0.75, "onset_of_direct_absorption_at_10_per_μm_eV": 2.74, "direct_absorption_at_589_nm_per_μm": 0.84, "efficiency_of_an_ideal_solar_cell_0.5_μm_thick_by_direct_absorption_percent": 14.0}, "ground_state": {"method": "r²SCAN+rVV10", "program": "dft", "energy_above_hull_meV_per_atom": 0, "magnetic_order": "none"}, "notes_on_the_results": {"notes": ["Every transition is moved up by 0.32 eV, which makes the least direct gap 1.41 eV, as in HSE06. That is also its band gap.", "The transition across r²SCAN+rVV10's least direct gap, at Γ, is forbidden or nearly so: its Kane energy 2|p|²/m is under 0.01 eV. The first transition at that point whose mean Kane energy is 1 eV or more lies 0.83 eV higher.", "Direct absorption that is under 1 per μm, but can still matter in a thick piece, begins at the least direct gap of 1.41 eV.", "Some polarisation reaches 1 per μm at 1.95 eV, and at 2.20 eV all of them do, a spread of 0.25 eV. By axis, it is first reached at 2.12 eV along a, 2.20 eV along b and 1.95 eV along c.", "Up to 8 eV, the mean ε₂, smoothed, has peaks of 11 at 3.3 eV and 9.1 at 5.2 eV.", "Light of 589 nm lies above the direct gap, so the index there is the real part of a complex one, which we haven't tested and which can change fast with the wavelength. The mean index rises by 0.4189 from 656 to 486 nm, for an Abbe number of 5.1, which doesn't count, since the crystal absorbs at or near those wavelengths.", "Sunlight (AM1.5G) offers 32.6 mA/cm² above the band gap of 1.41 eV, of which a film 500 nm thick on a mirror, with no reflection at its front, absorbs 14.0. With only the radiative loss of a perfect absorber with that gap, a film's efficiency would be 14.0%.", "Spin–orbit coupling, which is left out, narrows the least direct gap by 0.24 eV, and may move the onsets by as much. The absorption at 589 nm could then be much stronger.", "The remaining notes are on the crystal's structure and ground state.", "The ground state's band edges weren't searched for again with spin–orbit coupling, so its gap with that may be too wide."]}, "run_times": {"this_property": ["HSE06 single point with band energies (28 atoms, 6 k-points, bands at 5 k-points): 51 s on 32 vCPUs (AMD EPYC).", "r²SCAN+rVV10 single point with independent-particle optics, 2 runs (28 atoms, 20 k-points): 44 s (1 k-point for the optics, 107 empty bands) and 16 min (228 empty bands) on 16 vCPUs (AMD EPYC).", "Together these used 5.0 vCPU-hours."]}}